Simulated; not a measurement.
{"formula": "Zr2TiPd4P4", "space_group": "Pm", "property": "plasma frequency and Fermi velocity", "method": {"name": "r²SCAN", "program": "The DFT code and BoltzTraP2 26.3.1", "known_error": "In our tests on 28 metals, its plasma frequencies missed the measured ones by 13% in the median and were mostly too high, most of all in the magnets Fe and FeSn, at 1.7 and 2.6 times the measured."}, "notes": ["BoltzTraP2 interpolated the bands from 2286 irreducible k-points. The sums over the Fermi surface are at 300 K, without spin–orbit coupling. The plasma frequency is Drude's, unscreened. All electrons are taken to have one mean free path λ, which isn't calculated. Correlations that make electrons heavier are left out."], "caution": "Some of these results are doubtful; see the notes after them.", "values": {"plasma_frequency_eV": 0.95, "rms_fermi_velocity_1e5_m_per_s": 2.14, "resistivity_times_mean_free_path_1e-16_ohm_m2": 129, "lowest_plasma_frequency_eV": 0.74, "highest_plasma_frequency_eV": 1.14, "resistivity_times_mean_free_path_along_best_axis_1e-16_ohm_m2": 104, "resistivity_times_mean_free_path_along_worst_axis_1e-16_ohm_m2": 228}, "structure": {"cell": {"a": 6.389, "b": 3.77, "c": 7.444, "beta": 91}, "sites": [["Zr", "1a", 0, 0, 0], ["Zr", "1b", 0.0741, 0.5, 0.3724], ["Ti", "1a", 0.5011, 0, 0.8594], ["Pd", "1a", 0.3955, 0, 0.2577], ["Pd", "1a", 0.8846, 0, 0.6249], ["Pd", "1b", 0.1833, 0.5, 0.7447], ["Pd", "1b", 0.6795, 0.5, 0.1255], ["P", "1a", 0.31, 0, 0.5701], ["P", "1a", 0.7884, 0, 0.3098], ["P", "1b", 0.2959, 0.5, 0.0564], ["P", "1b", 0.764, 0.5, 0.8082]], "relaxed_in": "r²SCAN", "starting_structure": "a calculated one from the Open Quantum Materials Database"}, "ground_state": {"method": "r²SCAN", "program": "dft", "energy_above_hull_meV_per_atom": 25, "magnetic_order": "none"}, "notes_on_the_results": {"notes": ["The plasma frequency is 1.14 eV at 20° from [101], 0.93 along b and 0.74 at 11° from [10−1], with a root mean square of 0.95. On their own k-mesh, these sums have 0.12 states per eV and atom at the Fermi level.", "The resistivity times λ is 104 × 10⁻¹⁶ Ω m² at 24° from the normal to the bc plane, 107 along b and 228 at 16° from [10−1], with a harmonic mean of 129.", "In this method it has few carriers, whose number rests on a slight overlap of the bands, so these figures are only rough."]}, "run_times": {"this_property": ["r²SCAN single point with band energies, 8 runs (11 atoms, 240 k-points): from 14 s (bands at 124 k-points) to 50 s (bands at 1,143 k-points) on 16 vCPUs (AMD EPYC), summing to 3.9 min.", "BoltzTraP2, band interpolation and Boltzmann transport, 4 runs (11 atoms, 4 bands): from 4 s (124 irreducible k-points) to 33 s (2,286 irreducible k-points) on 4 vCPUs, summing to 48 s.", "Together these used 65 vCPU-minutes."]}}